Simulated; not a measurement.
{"formula": "CuNbS3", "space_group": "Pnma", "property": "Seebeck coefficient against doping and temperature", "of": {"carriers": "holes"}, "method": {"name": "Boltzmann equation at a constant relaxation time, on r²SCAN's bands with spin–orbit coupling", "program": "The DFT code and BoltzTraP2 26.3.1", "known_error": "In our tests on 18 doped crystals with gaps under 1 eV in r²SCAN, it missed 76 measured coefficients by 24 μV/K in the median, and nine in ten by under 100. Our checks add no k-points between the lines that a note describes, so a value can occasionally be off by several times what they show, above all where many bands cross near an edge, as in a supercell."}, "notes": ["The undoped values hang on the gap, and the coefficient above all on the assumption that electrons and holes have the same relaxation time. At 300 K they hold only for a perfect crystal, since a real one's defects can outnumber so few carriers.", "Each mass is that of one parabolic band with as many holes and the same conductivity or Seebeck coefficient. Those are of the holes alone, and count the undoped crystal's own among them.", "The values without an axis are for grains of all orientations side by side.", "While one sign of carrier conducts, the coefficient depends on how the relaxation time changes with energy, and not on its length. The second set of values has scattering in proportion to the density of states, which in doped crystals missed measurements by more, nearly always falling short, and sometimes had the wrong sign.", "Doping only moves the Fermi level in the static crystal's bands, which is crude at 10²¹ per cm³. Phonon drag and polarons are left out, and whether the crystal can be so doped or so heated isn't calculated.", "The remaining notes are on the crystal's structure and ground state.", "r²SCAN puts Cu's and Ag's filled d levels too high, so such a compound's gap is typically 0.6 to 1.1 eV too narrow, and can close."], "caution": "Some of these results are doubtful; see the notes after them.", "values": {"net_doping_per_cm3": [1e+18, 1e+19, 1e+20, 1e+21], "seebeck_coefficient_microvolt_per_K": {"300 K": [597, 399, 209, 69], "600 K": [190, 437, 297, 123], "900 K": [66, 131, 308, 166]}, "seebeck_coefficient_with_scattering_by_density_of_states_microvolt_per_K": {"300 K": [553, 356, 165, 38], "600 K": [230, 398, 245, 72], "900 K": [65, 120, 256, 108]}, "seebeck_coefficient_by_axis_microvolt_per_K": {"a": {"300 K": [589, 391, 199, 51], "600 K": [377, 444, 272, 91], "900 K": [255, 284, 296, 123]}, "b": {"300 K": [610, 412, 225, 87], "600 K": [17, 423, 326, 150], "900 K": [-58, 15, 311, 194]}, "c": {"300 K": [619, 422, 233, 89], "600 K": [174, 467, 337, 166], "900 K": [147, 209, 361, 210]}}, "conductivity_over_relaxation_time_1e18_per_ohm_m_s": {"300 K": [0.024, 0.24, 2.3, 19], "600 K": [0.094, 0.22, 2.0, 17], "900 K": [0.75, 0.78, 1.8, 15]}, "conductivity_over_relaxation_time_by_axis_1e18_per_ohm_m_s": {"a": {"300 K": [0.046, 0.46, 4.3, 29], "600 K": [0.13, 0.37, 3.3, 24], "900 K": [0.8, 0.89, 2.6, 19]}, "b": {"300 K": [0.023, 0.23, 2.2, 24], "600 K": [0.14, 0.26, 2.3, 23], "900 K": [1.3, 1.3, 2.6, 22]}, "c": {"300 K": [0.0032, 0.032, 0.32, 3.4], "600 K": [0.017, 0.038, 0.34, 3.6], "900 K": [0.15, 0.16, 0.39, 3.7]}}, "undoped_seebeck_coefficient_microvolt_per_K": {"300 K": 194, "600 K": 98, "900 K": 59}, "undoped_seebeck_coefficient_with_scattering_by_density_of_states_microvolt_per_K": {"300 K": 357, "600 K": 154, "900 K": 58}, "undoped_seebeck_coefficient_by_axis_microvolt_per_K": {"a": {"300 K": 512, "600 K": 325, "900 K": 252}, "b": {"300 K": -135, "600 K": -88, "900 K": -66}, "c": {"300 K": null, "600 K": 77, "900 K": 140}}, "undoped_conductivity_over_relaxation_time_1e18_per_ohm_m_s": {"300 K": 0.00027, "600 K": 0.09, "900 K": 0.75}, "undoped_conductivity_over_relaxation_time_by_axis_1e18_per_ohm_m_s": {"a": {"300 K": 0.00041, "600 K": 0.11, "900 K": 0.79}, "b": {"300 K": 0.00035, "600 K": 0.14, "900 K": 1.3}, "c": {"300 K": 5e-05, "600 K": 0.017, "900 K": 0.15}}, "undoped_carriers_of_each_sign_per_cm3": {"300 K": 6700000000000000.0, "600 K": 2.6e+18, "900 K": 2.5e+19}, "fermi_level_below_the_valence_band_top_eV": {"300 K": [-0.12, -0.06, 0.01, 0.13], "600 K": [-0.24, -0.17, -0.05, 0.11], "900 K": [-0.24, -0.23, -0.13, 0.08]}, "conductivity_mass_in_electron_masses": {"300 K": [1.2, 1.2, 1.2, 1.5], "600 K": [1.4, 1.4, 1.4, 1.7], "900 K": [1.7, 1.7, 1.7, 1.9]}, "seebeck_mass_in_electron_masses": {"300 K": [2.2, 2.2, 2.2, 2.4], "600 K": [2.3, 2.3, 2.3, 2.3], "900 K": [2.3, 2.4, 2.4, 2.4]}, "highest_power_factor_over_relaxation_time_1e10_W_per_m_K2_s": {"300 K": 11, "600 K": 27, "900 K": 41}, "doping_at_that_power_factor_per_cm3": {"300 K": 3e+20, "600 K": 6e+20, "900 K": 1e+21}, "seebeck_coefficient_at_that_power_factor_microvolt_per_K": {"300 K": 128, "600 K": 157, "900 K": 166}, "gap_of_these_bands_eV": 0.51}, "structure": {"cell": {"a": 9.542, "b": 3.512, "c": 11.926}, "sites": [["Cu", "4c", 0.2287, 0.25, 0.2132], ["Nb", "4c", 0.3944, 0.25, 0.8657], ["S", "4c", 0.277, 0.25, 0.3988], ["S", "4c", 0.4182, 0.25, 0.0986], ["S", "4c", 0.4157, 0.25, 0.6748]], "relaxed_in": "r²SCAN", "starting_structure": "a calculated one from the Open Quantum Materials Database"}, "ground_state": {"method": "r²SCAN", "program": "dft", "energy_above_hull_meV_per_atom": 0, "magnetic_order": "none"}, "notes_on_the_results": {"notes": ["The undoped crystal's own electrons and holes change the coefficient by 10 μV/K or more up to 10¹⁹ per cm³ at 600 K and up to 10²⁰ at 900 K, and the second set's often at heavier doping and lower temperature too. Those values hang on the gap, and on giving electrons and holes the same relaxation time. r²SCAN usually makes a gap too narrow.", "The bands have a gap of 0.51 eV, against a gap of 0.51 eV without spin–orbit coupling.", "Within 0.3 eV of their top, the valence bands have maxima at a point near k = (0, 0.06, 0) (2 valleys), at a point near k = (0, 0.04, 0) (2 valleys, 0.19 eV lower), at a point near k = (0.5, 0.15, 0.5) (2 valleys, 0.28 eV lower) and at a point near k = (0, 0, 0.22) (2 valleys, 0.28 eV lower). Here k is in the reciprocal axes of the conventional cell. Valleys with a barrier of under 15 meV between them count as one. Where two bands cross, the interpolation can make the crossing look like a valley.", "The sums count the calculated bands' states within 1.2 eV of the band edges, with BoltzTraP2's limit on the Fermi function's argument (fd._FD_XMAX) set to 60. For the second set, our script finds the mean squared velocity at each energy in bins of 0.005 meV, on up to eight randomly shifted k-meshes.", "BoltzTraP2 interpolated the bands from 534 k-points that symmetry leaves distinct, and misses further points near the edges by about 1 meV. The crystal's lattice planes lie up to 11.9 Å apart, so each k-point near a band edge was put on a line of 16 across the zone, at right angles to those planes. As a check, the sums were repeated with lines of half as many, and with a Fourier series that is smoother from one line to the next, each time with other random shifts. That changes the given tables of Seebeck coefficients and conductivities by 5% or less, with a coefficient's size taken as at least 86 μV/K and at most 500. Any that it changes by over 5%, or doesn't give, is null, as is an axis's coefficient wherever its conductivity is. So is any mass or power factor that rests on one, or itself changes by over 10%, or whose best doping isn't settled.", "The highest power factor is sought among the dopings of 10¹⁷ to 10²¹ per cm³ that give the coefficient the carriers' own sign, and leave the Fermi level within 0.5 eV of the gap. At 900 K it is still rising at one of those limits."]}, "run_times": {"this_property": ["r²SCAN+SOC single point with band energies, 3 runs (20 atoms, 60 k-points): from 52 s (bands at 28 k-points) to 2.1 min (bands at 78 k-points) on 16 vCPUs (Intel Xeon), summing to 4.4 min.", "r²SCAN+SOC single point with band energies, 2 runs (20 atoms, 60 k-points, bands at 194 k-points): 4.2 to 7.1 min each on 16 vCPUs (Intel Xeon).", "BoltzTraP2, band interpolation and Boltzmann transport, 3 runs (20 atoms, 20 bands): from 17 s (286 irreducible k-points) to 21 s (534 irreducible k-points) on 4 vCPUs (AMD EPYC), summing to 56 s.", "BoltzTraP2, band interpolation and search for valleys (20 atoms, 20 bands, 152 irreducible k-points): 3 s on 4 vCPUs (AMD EPYC).", "Together these used 4.3 vCPU-hours."]}}